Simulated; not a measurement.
{"formula": "RbPb2NpCl8", "space_group": "P2/m", "property": "relaxed structure and formation energy", "method": {"name": "r²SCAN+U (U = 1 eV on Np)", "program": "dft", "known_error": "On 18 oxides and halides of Np and Pu in our tests, each left out of the fit of its elements' energies, it missed measured formation enthalpies by 0.04 eV per atom on average, but, partly against estimated enthalpies, it put some halides 0.05 to 0.27 too low."}, "notes": ["A learned potential took the relaxation's first steps, and DFT finished it. No distortion of lower symmetry was looked for, except any that an order of spins or orbitals brings, so the crystal may be unstable against one.", "The values with spin–orbit coupling rest on a further run, with no atom moved and the spins started along c. All the others leave it out. Without spin–orbit coupling, the formation energy of a compound of Pb or Bi is probably too low.", "The hull is built from a list of measured and predicted phases of these elements, in the same method. Most of those were relaxed by a learned potential and then loosely by DFT, which in a few left the potential's cell as it was.", "The energies of the metals with a U, and of O₂, F₂ and Cl₂, each have a shift that is fitted to measured formation enthalpies.", "In our tests on halides, partly against estimated enthalpies, the method favoured trivalent Np too much, by up to 0.25 eV per atom, which bears on the energy above the hull.", "A label such as Cl1 counts that element's sites, in the structure's order.", "The formation energy is relative to bcc Rb, fcc Pb, Np's fitted energy and Cl₂'s fitted energy.", "Our list of phases has no other structure of this formula, so none was compared.", "The moments on neptunium are the spins alone, without the orbital moment, which opposes the spin and is usually as large or larger. The real moments on neptunium, and their order, may be quite different, or they may vanish.", "Neptunium has no stable isotope, so this crystal is radioactive.", "The formation energy isn't corrected for spin–orbit coupling.", "In our tests on NpO₂ and PuO₂, the gap in r²SCAN+U was 0.9 to 1.4 eV too narrow (against the measured gaps in McCleskey et al., J. Appl. Phys. 113, 013515, 2013).", "With spin–orbit coupling a gap in r²SCAN+U is usually too narrow, so it needn't be nearer the real one than the gap without.", "r²SCAN+U can choose the wrong magnetic order, or give one to a crystal that really has none."], "caution": "Some of these results are doubtful; see the notes after them.", "structure": {"cell": {"a": 6.725, "b": 9.026, "c": 6.701, "beta": 90.71}, "sites": [["Rb", "1a", 0, 0, 0], ["Pb", "2l", 0.5, 0.2467, 0.5], ["Np", "1b", 0, 0.5, 0], ["Cl", "2m", 0.2686, 0, 0.6128], ["Cl", "2n", 0.2449, 0.5, 0.6664], ["Cl", "4o", 0.2495, 0.2837, 0.1478]], "relaxed_in": "r²SCAN+U (U = 1 eV on Np)", "before_relaxation": {"source": "a calculated one from the Alexandria database", "space_group": "P2/m", "cell": {"a": 6.74, "b": 9.061, "c": 6.861, "beta": 90.85}, "sites": [["Rb", "1a", 0, 0, 0], ["Pb", "2l", 0.5, 0.2481, 0.5], ["Np", "1b", 0, 0.5, 0], ["Cl", "2m", 0.2763, 0, 0.6231], ["Cl", "2n", 0.2493, 0.5, 0.6815], ["Cl", "4o", 0.2394, 0.2865, 0.1583]]}}, "values": {"formation_energy_eV_per_atom": -1.833, "energy_above_hull_meV_per_atom": 69, "band_gap_eV": 2.41, "gap_is_direct": false, "least_direct_gap_eV": 2.42, "density_g_per_cm3": 4.17, "volume_Å3_per_atom": 33.9, "magnetic_order": "ferromagnetic", "kind_of_order_is_decided_in_this_method": false, "net_moment_μB_per_formula_unit": 4.0, "band_gap_with_spin_orbit_eV": 1.57, "dimensions_of_bonding": 3, "is_polar": false, "nearest_neighbours_Å": {"Np–Cl": 2.75, "Pb–Cl": 2.83, "Rb–Cl": 3.18}, "neighbours": {"Rb": "6 Cl (2 at 3.18 and 4 at 3.21 Å) [RbCl₆ octahedron, angles 74 to 106°]", "Pb": "6 Cl (2 at 2.83, 2 at 2.90 and 2 at 3.08 Å) [PbCl₆ octahedron, angles 76 to 101°]", "Np": "6 Cl (4 at 2.75 and 2 at 2.79 Å) [NpCl₆ octahedron, angles 86 to 94°]", "Cl1": "2 Pb at 2.83 Å (104° apart) and 1 Rb at 3.18 Å", "Cl2": "1 Np at 2.79 Å and 2 Pb at 3.08 Å", "Cl3": "1 Np at 2.75 Å, 1 Pb at 2.90 Å and 1 Rb at 3.21 Å"}, "lowest_mixture_of_other_formulas": [{"formula": "RbPb2Cl5", "space_group": "P2_1/c", "share_of_atoms": 0.667, "formation_energy_eV_per_atom": -1.622, "structure_is_by_analogy": true}, {"formula": "NpCl3", "space_group": "P6_3/m", "share_of_atoms": 0.333, "formation_energy_eV_per_atom": -2.461, "structure_is_from": "the Materials Project"}], "energy_above_that_mixture_meV_per_atom": 69}, "notes_on_the_results": {"notes": ["Through its 6 Cl, Pb shares edges with 2 Pb, and corners with 4 Np. Through its 6 Cl, Np shares corners with 8 Pb. That count leaves out Rb.", "The magnetic order is undecided, since the lowest states are too close to rank with confidence.", "The gap depends on the order: in r²SCAN+U and on the same k-points, another state, with opposed spins and no net moment, has a gap that is 0.06 eV wider.", "Occupations of the f shells' natural orbitals, out of 1 for each spin, with U = 1 eV on Np: Np, majority 1.00 × 3, 0.99, 0.04 × 2, 0.01 and minority 0.04 × 2, 0.03, 0.01 × 3, 0.00. These 5f orbitals are found without spin–orbit coupling, which would mix them, so the real states are combinations of them.", "The electrons with a U may settle in several states, and this is the lowest that a search found in this cell.", "The band gap is indirect, from the zone-boundary point k = (0.5, 0.5, 0) to the zone-boundary point k = (0.5, 0, 0). Both edges of the gap belong to the majority spin. The least direct gap within one spin lies at the zone-boundary point k = (0.5, 0, 0). Here k is in the reciprocal axes of the conventional cell."]}, "run_times": {"relaxation_and_ground_state": ["The learned potential PET-OMat, first guess at the structure, which DFT may not use (12 atoms): 12 s on 4 vCPUs (AMD EPYC).", "r²SCAN+U single point, 8 runs (12 atoms, spin-polarised): from 35 s (16 k-points, light settings) to 3.7 min (24 k-points) on 4 vCPUs (Intel Xeon), summing to 9.4 min.", "r²SCAN+U single point, 10 runs (spin-polarised): from 15 s (24 atoms, 16 k-points, light settings) to 6.1 min (24 atoms, 48 k-points) on 16 vCPUs, summing to 17 min.", "r²SCAN+U search for the lowest filling of the orbitals, 2 runs (12 atoms, 8 k-points, spin-polarised, light settings): 57 to 58 s each on 4 vCPUs (Intel Xeon).", "r²SCAN+U relaxation (12 atoms, 24 k-points, spin-polarised, 11 steps): 3.1 min on 16 vCPUs (Intel Xeon).", "r²SCAN+U single point with band energies, 2 runs (12 atoms, 96 k-points, spin-polarised): 31 s (bands at 69 k-points) and 76 s (bands at 38 k-points) on 16 vCPUs.", "r²SCAN+U single point with band energies (12 atoms, 16 k-points, bands at 16 k-points, spin-polarised): 83 s on 4 vCPUs (Intel Xeon).", "r²SCAN+U+SOC single point with band energies, 2 runs (12 atoms, 16 k-points): 2.0 min (bands at 16 k-points) and 15 min (with a search for the band edges over many further k-points) on 16 vCPUs (Intel Xeon).", "Together these used 11 vCPU-hours."]}}